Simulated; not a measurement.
{"formula": "Ca3Cu4Zn4", "space_group": "Immm", "property": "relaxed structure and formation energy", "method": {"name": "r²SCAN", "program": "dft", "known_error": "On alloys and other crystals with few anions or none in our tests, it missed measured formation enthalpies by 0.05 eV per atom and volumes by 1.5% on average. Its competing phases and elements may have used any of our builds. Put on one zero, their energies agreed within 0.13 meV per atom in nine of ten, but about one magnetic run in fifty ended in another state."}, "notes": ["A learned potential took the relaxation's first steps, and DFT finished it. No distortion of lower symmetry was looked for, except any that an order of spins or orbitals brings, so the crystal may be unstable against one.", "The hull is built from a list of measured and predicted phases of these elements, in the same method. Most of those were relaxed by a learned potential and then loosely by DFT, which in a few left the potential's cell as it was.", "In our tests the cohesive energies of 22 transition metals missed by 0.4 eV per atom on average, and a compound carries its elements' errors in proportion.", "The states at the Fermi level are averaged over about 0.1 eV.", "A label such as Ca1 counts that element's sites, in the structure's order.", "The formation energy is relative to fcc Ca, fcc Cu and hcp Zn."], "caution": "Some of these results are doubtful; see the notes after them.", "values": {"formation_energy_eV_per_atom": -0.177, "energy_above_hull_meV_per_atom": 49, "cohesive_energy_eV_per_atom": 2.7, "band_gap_eV": 0.0, "states_at_fermi_level_per_eV_per_atom": 0.45, "unenhanced_sommerfeld_coefficient_mJ_per_K2_per_mol_of_atoms": 1.06, "density_g_per_cm3": 5.03, "volume_Å3_per_atom": 19.08, "magnetic_order": "none", "dimensions_of_bonding": 3, "is_polar": false, "nearest_neighbours_Å": {"Cu–Cu": 2.43, "Cu–Zn": 2.43, "Ca–Cu": 3.1}, "neighbours": {"Ca1": "8 Cu at 3.12 Å and 4 Zn at 3.18 Å", "Ca2": "6 Cu (4 at 3.10 and 2 at 3.22 Å) and 8 Zn (4 at 3.14, 2 at 3.25 and 2 at 3.35 Å)", "Cu1": "1 Cu at 2.43 Å, 2 Zn at 2.43 Å and 6 Ca (4 at 3.12 and 2 at 3.22 Å)", "Cu2": "5 Zn (1 at 2.44, 2 at 2.47 and 2 at 2.51 Å) and 4 Ca at 3.10 Å", "Zn1": "4 Cu (2 at 2.47 and 2 at 2.51 Å), 4 Zn at 2.88 Å and 4 Ca (2 at 3.25 and 2 at 3.35 Å) [distorted cuboctahedron]", "Zn2": "3 Cu (2 at 2.43 and 1 at 2.44 Å) and 6 Ca (4 at 3.14 and 2 at 3.18 Å)"}, "shortest_distances_of_other_pairs_Å": {"Ca–Ca": 3.98}, "lowest_mixture_of_other_formulas": [{"formula": "CaZn2", "space_group": "Imma", "share_of_atoms": 0.5, "formation_energy_eV_per_atom": -0.318, "structure_is_from": "the Materials Project"}, {"formula": "CaCu5", "space_group": "P6/mmm", "share_of_atoms": 0.364, "formation_energy_eV_per_atom": -0.115, "structure_is_from": "the Materials Project"}, {"formula": "Ca3Cu4Zn2", "space_group": "C2/m", "share_of_atoms": 0.136, "formation_energy_eV_per_atom": -0.188, "structure_is_from": "OQMD"}], "energy_above_that_mixture_meV_per_atom": 49}, "structure": {"cell": {"a": 3.976, "b": 4.157, "c": 25.388}, "sites": [["Ca", "2a", 0, 0, 0], ["Ca", "4j", 0.5, 0, 0.3523], ["Cu", "4i", 0, 0, 0.4522], ["Cu", "4j", 0.5, 0, 0.1937], ["Zn", "4i", 0, 0, 0.2511], ["Zn", "4j", 0.5, 0, 0.0977]], "relaxed_in": "r²SCAN", "before_relaxation": {"source": "a calculated one from the Alexandria database", "space_group": "Immm", "cell": {"a": 4.078, "b": 4.178, "c": 25.614}, "sites": [["Ca", "2a", 0, 0, 0], ["Ca", "4j", 0.5, 0, 0.3515], ["Cu", "4i", 0, 0, 0.4523], ["Cu", "4j", 0.5, 0, 0.1938], ["Zn", "4i", 0, 0, 0.2505], ["Zn", "4j", 0.5, 0, 0.098]]}}, "notes_on_the_results": {"notes": ["Another structure of this formula, one from Alexandria in space group I-43m, lies 23 meV per atom below the crystal. That structure has a formation energy of −0.200 eV per atom and 18.9 Å³ per atom, and is listed with 11 atoms in its primitive cell. On its own mesh of k-points, that structure's gap is zero in r²SCAN.", "No lower state came from starting with parallel spins."]}, "run_times": {"relaxation_and_ground_state": ["The learned potential PET-MAD, first guess at the structure, which DFT may not use (11 atoms): 13 s on 4 vCPUs (AMD EPYC).", "r²SCAN single point, 4 runs (11 atoms): from 9 s (144 k-points, light settings) to 17 s (144 k-points, spin-polarised, light settings) on 4 vCPUs (AMD EPYC), summing to 52 s.", "r²SCAN single point (11 atoms, 560 k-points): 12 s on 16 vCPUs (AMD EPYC).", "r²SCAN relaxation, 2 runs (11 atoms): 15 s (200 k-points, 6 steps) and 22 s (560 k-points, 5 steps) on 16 vCPUs (AMD EPYC).", "r²SCAN single point with band energies (11 atoms, 200 k-points, bands at 198 k-points): 15 s on 16 vCPUs (AMD EPYC).", "Together these used 21 vCPU-minutes."]}}